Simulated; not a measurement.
{"formula": "SrAu4Al8Si", "space_group": "P4mm", "property": "orbital make-up of the electronic states", "method": {"name": "r²SCAN, with Löwdin's projections of the states", "program": "our DFT code", "known_error": "In our tests on 61 crystals, our DFT code and VASP agreed within 0.05 eV on a centre and 1 point on a share nine times in ten, but another choice of orbitals often changes a share by 10 to 60% of itself, and typically moves a centre by 0.1 eV, or by 0.3 for an early metal's d and 0.7 for a metal's p."}, "notes": ["Our DFT code projects the states on free atoms' orbitals, made orthogonal by Löwdin's method, and our own script averages over energy, so counts and shares are approximate.", "A shell's centre is the mean energy of the middle 80% of its filled states, over all its element's atoms, and its marks are the means around their 10% and 90% points. Its count includes its share of the bonds, so a formally empty shell has one too.", "Energies are from the Fermi level, and states are counted down to −12 eV, or −17 for Al 3p and Si 3p. A shell may have gaps between its marks, so its centre is a mean and needn't be a level. Weight in a distant band can pull a mark far out, and the centre too.", "Densities of states are of both spins, and are converged to about 5%, except beside narrow peaks and in dips. Those at the Fermi level are averaged over about 0.1 eV, so beside a steep edge they take in its tail.", "The rest of the states lies in shells that aren't named, such as most elements' outer s, or in no orbital, as between the atoms. Most metals' empty p shells aren't projected on, so their neighbours' counts and shares take in part of that weight.", "The empty d shell of Sr is projected on for the shares, and not for the counts.", "The d shell of Sr is wide enough to take in part of the neighbours' states, so its weight at the Fermi level can be too high.", "These states are calculated without spin–orbit coupling, which would split Au 5d."], "structure": {"cell": {"a": 4.277, "c": 14.438}, "sites": [["Sr", "1a", 0, 0, 0], ["Au", "1a", 0, 0, 0.2874], ["Au", "1a", 0, 0, 0.7009], ["Au", "1b", 0.5, 0.5, 0.4946], ["Au", "1b", 0.5, 0.5, 0.9075], ["Al", "2c", 0.5, 0, 0.1887], ["Al", "2c", 0.5, 0, 0.3915], ["Al", "2c", 0.5, 0, 0.5993], ["Al", "2c", 0.5, 0, 0.8037], ["Si", "1b", 0.5, 0.5, 0.0827]], "relaxed_in": "r²SCAN", "starting_structure": "a calculated one, made by putting other elements into a structure from the Materials Project or the Crystallography Open Database and relaxing it with the learned potential PET-OMat"}, "values": {"filled_shells": {"Au 5d": {"electrons_per_atom": 9.5, "centre_eV": -6.16, "lower_mark_eV": -7.2, "upper_mark_eV": -4.8}, "Al 3p": {"electrons_per_atom": 2.2, "centre_eV": -3.84, "lower_mark_eV": -8.3, "upper_mark_eV": -0.6}, "Si 3p": {"electrons_per_atom": 3.4, "centre_eV": -3.23, "lower_mark_eV": -6.5, "upper_mark_eV": -0.9}}, "states_at_the_fermi_level_per_eV_per_atom": 0.27, "mean_states_per_eV_per_atom_in_ranges_from_the_fermi_level": {"−1.5 to 0 eV": 0.34, "−0.3 to 0 eV": 0.29, "0 to 0.3 eV": 0.24, "0 to 1.5 eV": 0.19}, "shares_at_the_fermi_level_percent": {"Al 3p": 56, "Sr 4d": 9, "Si 3p": 7, "Au 5d": 6, "the rest": 23}, "states_at_the_fermi_level_per_eV_per_atom_of_its_element": {"Sr 4d": 0.35, "Au 5d": 0.052, "Al 3p": 0.26, "Si 3p": 0.26}}, "ground_state": {"method": "r²SCAN", "program": "our DFT code", "energy_above_hull_meV_per_atom": 13, "magnetic_order": "none"}, "notes_on_the_results": {"notes": ["Within 1.5 eV of the Fermi level the density of states, per eV and atom and averaged over about 0.1 eV, is highest (0.38) at −1.40 eV. Within 1.5 eV of the Fermi level it is lowest (0.090) at +1.25 eV.", "The remaining notes are on the crystal's structure and ground state.", "The crystal lies 13 meV per atom above another structure of this formula, one built by analogy with a form of SmAu₄Al₈Si, in space group I4/mmm."]}, "run_times": {"this_property": ["Our DFT code, r²SCAN single point with density of states, 2 runs (14 atoms, 192 k-points, 1,125-point k-mesh for the density of states): 27 to 29 s each on 16 vCPUs (AMD EPYC).", "Of these, the runs added for the analysis of the shells (methods run: r²SCAN) used 7.2 vCPU-minutes.", "Of these, the runs added for the analysis of the Fermi level (methods run: r²SCAN) used 7.7 vCPU-minutes.", "A calculation may also rest on runs that weren't added for it."]}}